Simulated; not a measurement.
{"formula": "Sr2TcH6", "space_group": "Fm-3m", "property": "relaxed structure and formation energy", "method": {"name": "r²SCAN", "program": "dft", "known_error": "On compounds other than oxides and halides in our tests, it missed measured formation enthalpies by 0.06 eV per atom and volumes by 1.6% on average. Its competing phases and elements may have used any of our builds. Put on one zero, their energies agreed within 0.13 meV per atom in nine of ten, but about one magnetic run in fifty ended in another state."}, "notes": ["A learned potential took the relaxation's first steps, and DFT finished it. No distortion of lower symmetry was looked for, except any that an order of spins or orbitals brings, so the crystal may be unstable against one.", "The hull is built from a list of measured and predicted phases of these elements, in the same method. Most of those were relaxed by a learned potential and then loosely by DFT, which in a few left the potential's cell as it was.", "In our tests the cohesive energies of 22 transition metals missed by 0.4 eV per atom on average, and a compound carries its elements' errors in proportion.", "The density takes Tc's mass number as 98.", "The formation energy leaves out zero-point energy, which matters with so much hydrogen.", "The formation energy is relative to fcc Sr (ferromagnetic in r²SCAN, unlike the real metal; the moments lower that metal by about 8 meV per Sr atom), hcp Tc and H₂ molecules.", "Our list of phases has no other structure of this formula, so none was compared.", "Technetium has no stable isotope, so this crystal is radioactive.", "r²SCAN can choose the wrong magnetic order, or give one to a crystal that really has none."], "caution": "Some of these results are doubtful; see the notes after them.", "structure": {"cell": {"a": 7.695}, "sites": [["Sr", "8c", 0.25, 0.25, 0.25], ["Tc", "4a", 0, 0, 0], ["H", "24e", 0.2309, 0, 0]], "relaxed_in": "r²SCAN", "before_relaxation": {"source": "a calculated one, made by putting other elements into a structure from the Materials Project or the Crystallography Open Database and relaxing it with the learned potential PET-OMat", "space_group": "Fm-3m", "cell": {"a": 7.716}, "sites": [["Sr", "8c", 0.25, 0.25, 0.25], ["Tc", "4a", 0, 0, 0], ["H", "24e", 0.2311, 0, 0]]}}, "values": {"formation_energy_eV_per_atom": -0.525, "energy_above_hull_meV_per_atom": 0, "cohesive_energy_eV_per_atom": 3.18, "band_gap_eV": 0.58, "gap_is_direct": false, "least_direct_gap_eV": 0.66, "density_g_per_cm3": 4.07, "volume_Å3_per_atom": 12.66, "magnetic_order": "ferromagnetic", "kind_of_order_is_decided_in_this_method": true, "net_moment_μB_per_formula_unit": 1.0, "dimensions_of_bonding": 3, "is_polar": false, "nearest_neighbours_Å": {"Tc–H": 1.78, "Sr–H": 2.72}, "neighbours": {"Sr": "12 H at 2.72 Å [SrH₁₂ cuboctahedron]", "Tc": "6 H at 1.78 Å [TcH₆ octahedron]", "H": "1 Tc at 1.78 Å and 4 Sr at 2.72 Å"}, "shortest_distances_of_other_pairs_Å": {"Sr–Tc": 3.33, "Sr–Sr": 3.85}, "lowest_mixture_of_other_formulas": [{"formula": "SrH2", "space_group": "Pnma", "share_of_atoms": 0.59, "formation_energy_eV_per_atom": -0.661, "structure_is_from": "the Materials Project"}, {"formula": "SrTcH9", "space_group": "P6_3/mmc", "share_of_atoms": 0.282, "formation_energy_eV_per_atom": -0.274, "structure_is_by_analogy": true}, {"formula": "Tc2H", "space_group": "P-3m1", "share_of_atoms": 0.128, "formation_energy_eV_per_atom": -0.092, "structure_is_from": "our own calculations"}], "energy_above_that_mixture_meV_per_atom": -46}, "notes_on_the_results": {"notes": ["Through its 12 H, Sr shares faces with 6 Sr and 4 Tc, and corners with 12 Sr. Through its 6 H, Tc shares faces with 8 Sr.", "The relaxed crystal is itself among the listed phases, one built by analogy with a form of Sr₂RuH₆.", "In its magnetic order, a distortion strains the crystal by up to 1.2% and shifts atoms by up to 0.03 Å, which is averaged out in the structure that is given.", "The band gap is indirect, from Γ to L. Both edges of the gap belong to the minority spin. The least direct gap within one spin lies at L.", "Without a U, the gap in r²SCAN of a compound with moments on an open d shell can be several times too narrow.", "The search for the ground state has two passes, and its times and messages cover both. That descent is used where it ends clearly lower. The competing phases had no such descent, so a magnetic one may have a lower state too, which would raise the crystal against it.", "The filling of the orbitals can lower the symmetry, and so split sites and k-points that would be equivalent. The space group, polarity and names of k-points here are those of the structure with any slight distortion averaged out. To within 0.01 Å, the relaxed atoms themselves have the space group R-3m."]}, "run_times": {"relaxation_and_ground_state": ["r²SCAN single point, 6 runs (spin-polarised): from 8 s (9 atoms, 5×5×5 k-mesh) to 17 s (9 atoms, 9×9×9 k-mesh) on 4 vCPUs (Intel Xeon), summing to 64 s.", "r²SCAN single point, 6 runs (18 atoms, spin-polarised): from 7 s (216 k-points, light settings) to 23 s (500 k-points) on 16 vCPUs (Intel Xeon), summing to 80 s.", "r²SCAN relaxation, 2 runs (spin-polarised): 12 s (9 atoms, 7×7×7 k-mesh, 4 steps) and 27 s (18 atoms, 196 k-points, 5 steps) on 16 vCPUs (Intel Xeon).", "r²SCAN relaxation (9 atoms, 6×6×6 k-mesh, spin-polarised, 4 steps): 15 s on 4 vCPUs (Intel Xeon).", "r²SCAN single point (9 atoms, 7×7×7 k-mesh, light settings): 5 s on 4 vCPUs (Intel Xeon).", "r²SCAN search for the lowest filling of the orbitals, 2 runs (spin-polarised): 15 s (18 atoms, 64 k-points, light settings) and 18 s (9 atoms, 5×5×5 k-mesh) on 4 vCPUs (Intel Xeon).", "r²SCAN relaxation, 4 runs (9 atoms, spin-polarised): from 15 s (7×7×7 k-mesh, 2 steps) to 26 s (196 k-points, 5 steps) on 4 vCPUs (Intel Xeon), summing to 81 s.", "r²SCAN relaxation (18 atoms, 256 k-points, spin-polarised, 2 steps): 28 s on 16 vCPUs (Intel Xeon).", "r²SCAN single point, 9 runs: from 6 s (9 atoms, 5×5×5 k-mesh, light settings) to 73 s (36 atoms, 128 k-points, spin-polarised) on 4 vCPUs (Intel Xeon), summing to 3.2 min.", "r²SCAN single point with band energies, 2 runs (9 atoms, 8×8×8 k-mesh, spin-polarised): 22 s (bands at 6 k-points) and 26 s (bands at 111 k-points) on 4 vCPUs (Intel Xeon).", "Together these used 68 vCPU-minutes."]}}